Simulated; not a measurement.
{"material": "amorphous Hf₀.₆Zr₀.₄O₂ on GaAs", "family": "amorphous insulators on silicon, germanium and other cubic channels", "design": {"channel": "GaAs", "host": "Hf", "guest": "Zr", "share": 0.4, "nitrogen": 0}, "what": "one periodic stack of amorphous Hf₀.₆Zr₀.₄O₂ and GaAs(001), with two interfaces", "formula": "Ga48Hf25Zr17As40O96", "method": "A stack is periodic, with two abrupt interfaces on GaAs(001), and has no native oxide, interlayer, hydrogen or fixed charge. Both of the channel's faces end in Ga. The insulator has just enough extra anions to take the electrons of the faces' cut bonds. The insulator was melted and quenched between the faces by the learned potential PET-MAD, with every mass set to 25 u, under restraints that keep the channel whole, its back bonds free of anions, the anions apart and the film unpolarised. Then r²SCAN relaxed it for up to about eight steps at one k-point, with the channel's inner planes held, and lined up the two sides by the potentials at their atoms. The insulator's edges are medians over 6 cells of the glass alone, which PET-MAD quenched and r²SCAN relaxed. They are from PBE0 with 1/ε∞ of exact exchange, in one snapshot of PET-MAD's zero-point and 300 K vibrations. The channel's edges are HSE06's at r²SCAN's lattice, with the valence edge raised as spin–orbit coupling raises r²SCAN's. The code is our DFT code, but for the channel's lattice and spin–orbit shift and the glass's ε∞, which are VASP's.", "check_against_measurements": {"summary": "This method failed its check, against internal photoemission from one group on 12 channels and photoemission from seven groups on silicon. Between channels, a change in the insulator's conduction edge over the channel's valence edge was 0.68 eV off (root mean square), where 0.5 was allowed and predicting no change gives 0.70. A change of insulator was 0.69 eV off for electrons, against 0.64, and 0.87 for holes, against 0.92. Without silica, both were about twice as far off as predicting no change. Against internal photoemission, the conduction edges of insulators other than silica lay 0.5 eV too low on silicon, on average, and 0.5 eV too high on germanium. Barriers for holes were 0.7 eV too high on average, and Al₂O₃'s and HfO₂'s on silicon 0.9 to 2.3 eV too high. Nine of the alloy channels weren't compared, SiGe among them. The channel's gap, which the barrier for electrons subtracts, is unchecked, as are the density, the permittivity and the bonds.", "properties": {}}, "caveats": ["The potential feels no long-range field, and it sets where the ions near the interface end up, and so the interface's dipole. Melting eight pairs again in r²SCAN moved their mean barriers by up to 0.7 eV, and the standard errors leave that out.", "A stack has a gap if r²SCAN gives it over 0.3 eV at its one k-point. The others are averaged in, and the mean is unsound if they are the majority.", "By our own rule, a cell is partly crystallised if its cations' strongest Bragg peak is over half a perfect crystal's. Glassy ones have 0.15 to 0.4 of it, and some lie between.", "The hybrid's gaps of these glasses can miss those of real films by about 2 eV either way. Silica's is 9.9 eV against a measured 8.9 (Afanas'ev and Stesmans, 2000)."], "this_stack": {"electron_barrier_ev": 2.267, "hole_barrier_ev": 2.299, "r2scan_gap_at_one_k_point_ev": 1.775}, "mean_of_all_stacks": {"electron_barrier_ev": 1.793, "hole_barrier_ev": 2.772, "percent_with_a_gap": 100.0}, "partly_crystallised": false, "strongest_bragg_peak_of_the_cations": 0.425, "mean_atom_of_the_channel_faces": {"bonds_to_insulator_anions": 2.0, "bonds_to_insulator_cations": 0.062, "bonds_along_the_face": 0.0, "share_with_under_four_bonds": 0.062}, "largest_force_left_ev_angstrom": 0.878, "quench_ps": 13.8, "structure_from_learned_potential": {"lattice_angstrom": [[11.336, 0.0, 0.0], [0.0, 11.336, 0.0], [0.0, 0.0, 30.843]], "sites_fractional": [["Ga", 0.971, 0.9833, 0.4635], ["Ga", 0.2741, 0.301, 0.467], ["Ga", 0.0343, 0.5404, 0.4527], ["Ga", 0.2311, 0.7308, 0.4647], ["Ga", 0.512, 0.0239, 0.4543], ["Ga", 0.7354, 0.2295, 0.4579], ["Ga", 0.4948, 0.5052, 0.4591], ["Ga", 0.7646, 0.7668, 0.4594], ["As", 0.1292, 0.38, 0.4151], ["As", 0.3676, 0.143, 0.4168], ["As", 0.1281, 0.8818, 0.42], ["As", 0.3708, 0.6307, 0.4144], ["As", 0.6262, 0.3778, 0.4158], ["As", 0.873, 0.1193, 0.4127], ["As", 0.6251, 0.8769, 0.4139], ["As", 0.8703, 0.6259, 0.4141], ["Ga", 0.9999, 0.2491, 0.3687], ["Ga", 0.2503, 0.004, 0.3705], ["Ga", 0.0044, 0.7566, 0.3697], ["Ga", 0.2522, 0.5034, 0.3669], ["Ga", 0.5007, 0.2533, 0.3687], ["Ga", 0.7498, 0.9984, 0.3662], ["Ga", 0.4989, 0.7515, 0.3682], ["Ga", 0.7493, 0.4971, 0.3679], ["As", 0.125, 0.125, 0.3216], ["As", 0.375, 0.375, 0.3216], ["As", 0.125, 0.625, 0.3216], ["As", 0.375, 0.875, 0.3216], ["As", 0.625, 0.125, 0.3216], ["As", 0.875, 0.375, 0.3216], ["As", 0.625, 0.625, 0.3216], ["As", 0.875, 0.875, 0.3216], ["Ga", 0.0, 0.0, 0.2757], ["Ga", 0.25, 0.25, 0.2757], ["Ga", 0.0, 0.5, 0.2757], ["Ga", 0.25, 0.75, 0.2757], ["Ga", 0.5, 0.0, 0.2757], ["Ga", 0.75, 0.25, 0.2757], ["Ga", 0.5, 0.5, 0.2757], ["Ga", 0.75, 0.75, 0.2757], ["As", 0.125, 0.375, 0.2297], ["As", 0.375, 0.125, 0.2297], ["As", 0.125, 0.875, 0.2297], ["As", 0.375, 0.625, 0.2297], ["As", 0.625, 0.375, 0.2297], ["As", 0.875, 0.125, 0.2297], ["As", 0.625, 0.875, 0.2297], ["As", 0.875, 0.625, 0.2297], ["Ga", 0.0, 0.25, 0.1838], ["Ga", 0.25, 0.0, 0.1838], ["Ga", 0.0, 0.75, 0.1838], ["Ga", 0.25, 0.5, 0.1838], ["Ga", 0.5, 0.25, 0.1838], ["Ga", 0.75, 0.0, 0.1838], ["Ga", 0.5, 0.75, 0.1838], ["Ga", 0.75, 0.5, 0.1838], ["As", 0.125, 0.125, 0.1378], ["As", 0.375, 0.375, 0.1378], ["As", 0.125, 0.625, 0.1378], ["As", 0.375, 0.875, 0.1378], ["As", 0.625, 0.125, 0.1378], ["As", 0.875, 0.375, 0.1378], ["As", 0.625, 0.625, 0.1378], ["As", 0.875, 0.875, 0.1378], ["Ga", 0.004, 0.9952, 0.091], ["Ga", 0.2467, 0.2538, 0.0904], ["Ga", 0.0038, 0.4961, 0.0913], ["Ga", 0.2615, 0.7484, 0.0862], ["Ga", 0.5014, 0.9954, 0.0915], ["Ga", 0.7485, 0.2549, 0.0928], ["Ga", 0.492, 0.5118, 0.0911], ["Ga", 0.7518, 0.7502, 0.0897], ["As", 0.1238, 0.3777, 0.0403], ["As", 0.3748, 0.1214, 0.0491], ["As", 0.1338, 0.8785, 0.0417], ["As", 0.3775, 0.6134, 0.0334], ["As", 0.6149, 0.3802, 0.0495], ["As", 0.8772, 0.1307, 0.0473], ["As", 0.6252, 0.8722, 0.0378], ["As", 0.8736, 0.6117, 0.0463], ["Ga", 0.0148, 0.2244, 0.9961], ["Ga", 0.2442, 0.0276, 0.9961], ["Ga", 0.0044, 0.7374, 0.0049], ["Ga", 0.2476, 0.4482, 0.9765], ["Ga", 0.4853, 0.2586, 0.005], ["Ga", 0.7078, 0.0621, 0.0069], ["Ga", 0.5409, 0.6989, 0.9829], ["Ga", 0.7394, 0.489, 0.0007], ["O", 0.2971, 0.5606, 0.9347], ["O", 0.9084, 0.3104, 0.7705], ["Hf", 0.3373, 0.4982, 0.7486], ["Hf", 0.601, 0.5522, 0.7974], ["O", 0.4787, 0.1929, 0.7939], ["Hf", 0.0015, 0.185, 0.7209], ["Zr", 0.8651, 0.8593, 0.5513], ["O", 0.258, 0.5526, 0.6922], ["O", 0.8964, 0.83, 0.9777], ["Zr", 0.3742, 0.893, 0.5568], ["Zr", 0.556, 0.1243, 0.5465], ["Zr", 0.8555, 0.9467, 0.7913], ["O", 0.9029, 0.7234, 0.6745], ["Hf", 0.1614, 0.6898, 0.5678], ["O", 0.0085, 0.0998, 0.6627], ["Zr", 0.6279, 0.6497, 0.5559], ["Hf", 0.5739, 0.0282, 0.8136], ["O", 0.1005, 0.8801, 0.6733], ["O", 0.3289, 0.0506, 0.9451], ["O", 0.6852, 0.3284, 0.7555], ["O", 0.8793, 0.277, 0.6879], ["O", 0.1136, 0.6448, 0.6367], ["O", 0.5498, 0.1025, 0.6969], ["O", 0.8932, 0.7608, 0.8036], ["O", 0.7145, 0.0885, 0.7798], ["O", 0.563, 0.5898, 0.5012], ["Zr", 0.974, 0.3648, 0.9052], ["O", 0.4953, 0.0088, 0.5911], ["O", 0.1213, 0.6251, 0.4905], ["O", 0.5185, 0.8695, 0.6644], ["Hf", 0.8849, 0.6856, 0.7414], ["Zr", 0.9045, 0.6116, 0.622], ["O", 0.2518, 0.6509, 0.7712], ["O", 0.2336, 0.1092, 0.6308], ["O", 0.6485, 0.2556, 0.5675], ["O", 0.4109, 0.2309, 0.553], ["O", 0.6167, 0.1804, 0.9796], ["Hf", 0.8119, 0.4191, 0.7192], ["Zr", 0.0853, 0.0971, 0.829], ["O", 0.7151, 0.6243, 0.8458], ["O", 0.8343, 0.25, 0.5036], ["O", 0.4055, 0.1508, 0.8818], ["O", 0.0438, 0.1817, 0.5802], ["O", 0.8168, 0.3002, 0.8753], ["O", 0.5814, 0.8004, 0.9349], ["O", 0.5881, 0.3338, 0.9098], ["Hf", 0.8942, 0.6709, 0.8606], ["O", 0.9547, 0.931, 0.604], ["O", 0.9292, 0.0353, 0.7369], ["O", 0.4903, 0.923, 0.8605], ["O", 0.6949, 0.8967, 0.8256], ["O", 0.5327, 0.477, 0.5821], ["Zr", 0.687, 0.4835, 0.8991], ["O", 0.0609, 0.74, 0.7457], ["O", 0.2759, 0.8413, 0.8183], ["O", 0.6142, 0.1349, 0.4808], ["O", 0.9805, 0.7088, 0.5663], ["Hf", 0.4954, 0.2863, 0.8537], ["Zr", 0.3233, 0.9838, 0.8782], ["O", 0.7517, 0.7734, 0.5979], ["O", 0.3976, 0.3351, 0.7289], ["O", 0.0484, 0.752, 0.8752], ["O", 0.9224, 0.2286, 0.9447], ["O", 0.0447, 0.9296, 0.8116], ["O", 0.111, 0.3297, 0.6781], ["O", 0.7533, 0.0369, 0.9443], ["Zr", 0.6905, 0.392, 0.6092], ["O", 0.9538, 0.0218, 0.5216], ["O", 0.7639, 0.5416, 0.5807], ["O", 0.6423, 0.159, 0.8581], ["O", 0.6511, 0.4026, 0.8336], ["O", 0.6215, 0.3523, 0.6679], ["Zr", 0.5565, 0.2622, 0.7169], ["Zr", 0.1285, 0.9794, 0.6188], ["O", 0.8968, 0.8453, 0.4799], ["O", 0.2773, 0.7689, 0.5204], ["O", 0.2145, 0.3937, 0.7779], ["Hf", 0.1237, 0.748, 0.8115], ["O", 0.1401, 0.3635, 0.9343], ["O", 0.7386, 0.5732, 0.7533], ["O", 0.9012, 0.109, 0.8252], ["O", 0.9602, 0.5111, 0.7362], ["O", 0.3408, 0.3563, 0.881], ["O", 0.7332, 0.0129, 0.5599], ["Hf", 0.3904, 0.7691, 0.7763], ["O", 0.0431, 0.3242, 0.8475], ["O", 0.4393, 0.4586, 0.8141], ["O", 0.7564, 0.977, 0.6542], ["O", 0.4562, 0.9781, 0.5075], ["O", 0.6622, 0.5947, 0.9635], ["O", 0.2614, 0.5479, 0.5767], ["O", 0.7315, 0.7507, 0.517], ["Hf", 0.1811, 0.4664, 0.6412], ["O", 0.4792, 0.6047, 0.7488], ["O", 0.2379, 0.0162, 0.5545], ["Hf", 0.1828, 0.6994, 0.9159], ["Zr", 0.772, 0.239, 0.8122], ["O", 0.5139, 0.7056, 0.8189], ["Hf", 0.1748, 0.7315, 0.6962], ["O", 0.8075, 0.4953, 0.6595], ["Hf", 0.2672, 0.2182, 0.9242], ["O", 0.514, 0.7776, 0.5752], ["O", 0.2361, 0.6307, 0.8564], ["Hf", 0.9903, 0.2763, 0.632], ["O", 0.3207, 0.8196, 0.7154], ["Hf", 0.3811, 0.4161, 0.5585], ["Hf", 0.6086, 0.7771, 0.8681], ["O", 0.1139, 0.1937, 0.7715], ["Hf", 0.3687, 0.5276, 0.8738], ["O", 0.2328, 0.8266, 0.5999], ["Hf", 0.2987, 0.2014, 0.7686], ["O", 0.0855, 0.6522, 0.9653], ["O", 0.8817, 0.5225, 0.8965], ["O", 0.2026, 0.2868, 0.5183], ["O", 0.271, 0.8441, 0.914], ["O", 0.1508, 0.1531, 0.977], ["Zr", 0.903, 0.9273, 0.6785], ["O", 0.2692, 0.0801, 0.8158], ["O", 0.3623, 0.3196, 0.9706], ["O", 0.0171, 0.4532, 0.6132], ["O", 0.31, 0.0948, 0.7214], ["O", 0.7875, 0.7919, 0.8935], ["O", 0.0178, 0.5764, 0.8196], ["Zr", 0.6293, 0.9027, 0.6183], ["Hf", 0.2348, 0.1867, 0.5713], ["Hf", 0.434, 0.9736, 0.7054], ["O", 0.5313, 0.5829, 0.89], ["O", 0.8374, 0.2822, 0.6018], ["O", 0.8175, 0.8516, 0.7343], ["Hf", 0.753, 0.8635, 0.9502], ["O", 0.2772, 0.3458, 0.6069], ["O", 0.4852, 0.9283, 0.7657], ["O", 0.1614, 0.1039, 0.8873], ["Zr", 0.8587, 0.1521, 0.5534], ["Hf", 0.0459, 0.4209, 0.7918], ["O", 0.3859, 0.4129, 0.4901], ["O", 0.77, 0.3905, 0.9527], ["Hf", 0.7293, 0.2188, 0.9258]]}, "structure_after_r2scan": {"lattice_angstrom": [[11.336, 0.0, 0.0], [0.0, 11.336, 0.0], [0.0, 0.0, 30.843]], "sites_fractional": [["Ga", 0.962, 0.9833, 0.4675], ["Ga", 0.2693, 0.2864, 0.4602], ["Ga", 0.0325, 0.537, 0.4527], ["Ga", 0.2275, 0.7308, 0.4629], ["Ga", 0.5091, 0.0163, 0.4542], ["Ga", 0.7295, 0.2272, 0.4571], ["Ga", 0.4776, 0.4985, 0.4612], ["Ga", 0.7607, 0.7596, 0.4592], ["As", 0.1256, 0.3799, 0.4128], ["As", 0.3698, 0.1355, 0.4143], ["As", 0.1197, 0.882, 0.421], ["As", 0.3698, 0.6318, 0.4145], ["As", 0.6208, 0.3803, 0.4176], ["As", 0.8712, 0.1184, 0.4136], ["As", 0.6248, 0.8736, 0.4137], ["As", 0.8718, 0.6253, 0.4135], ["Ga", 0.9974, 0.2476, 0.3683], ["Ga", 0.247, 0.0005, 0.37], ["Ga", 0.0035, 0.7559, 0.3692], ["Ga", 0.2519, 0.5034, 0.3666], ["Ga", 0.5012, 0.2529, 0.3683], ["Ga", 0.7489, 0.9975, 0.3666], ["Ga", 0.4993, 0.7509, 0.3675], ["Ga", 0.7474, 0.4961, 0.3682], ["As", 0.125, 0.125, 0.3216], ["As", 0.375, 0.375, 0.3216], ["As", 0.125, 0.625, 0.3216], ["As", 0.375, 0.875, 0.3216], ["As", 0.625, 0.125, 0.3216], ["As", 0.875, 0.375, 0.3216], ["As", 0.625, 0.625, 0.3216], ["As", 0.875, 0.875, 0.3216], ["Ga", 0.0, 0.0, 0.2757], ["Ga", 0.25, 0.25, 0.2757], ["Ga", 0.0, 0.5, 0.2757], ["Ga", 0.25, 0.75, 0.2757], ["Ga", 0.5, 0.0, 0.2757], ["Ga", 0.75, 0.25, 0.2757], ["Ga", 0.5, 0.5, 0.2757], ["Ga", 0.75, 0.75, 0.2757], ["As", 0.125, 0.375, 0.2297], ["As", 0.375, 0.125, 0.2297], ["As", 0.125, 0.875, 0.2297], ["As", 0.375, 0.625, 0.2297], ["As", 0.625, 0.375, 0.2297], ["As", 0.875, 0.125, 0.2297], ["As", 0.625, 0.875, 0.2297], ["As", 0.875, 0.625, 0.2297], ["Ga", 0.0, 0.25, 0.1838], ["Ga", 0.25, 0.0, 0.1838], ["Ga", 0.0, 0.75, 0.1838], ["Ga", 0.25, 0.5, 0.1838], ["Ga", 0.5, 0.25, 0.1838], ["Ga", 0.75, 0.0, 0.1838], ["Ga", 0.5, 0.75, 0.1838], ["Ga", 0.75, 0.5, 0.1838], ["As", 0.125, 0.125, 0.1378], ["As", 0.375, 0.375, 0.1378], ["As", 0.125, 0.625, 0.1378], ["As", 0.375, 0.875, 0.1378], ["As", 0.625, 0.125, 0.1378], ["As", 0.875, 0.375, 0.1378], ["As", 0.625, 0.625, 0.1378], ["As", 0.875, 0.875, 0.1378], ["Ga", 0.0022, 0.996, 0.0912], ["Ga", 0.2456, 0.2543, 0.091], ["Ga", 0.0027, 0.497, 0.0918], ["Ga", 0.2591, 0.7478, 0.0859], ["Ga", 0.4995, 0.9959, 0.0915], ["Ga", 0.7468, 0.256, 0.0929], ["Ga", 0.489, 0.5141, 0.0907], ["Ga", 0.7495, 0.7516, 0.09], ["As", 0.1232, 0.3789, 0.0416], ["As", 0.3698, 0.1197, 0.0496], ["As", 0.1288, 0.8776, 0.0419], ["As", 0.3728, 0.615, 0.0324], ["As", 0.6114, 0.3807, 0.0504], ["As", 0.8735, 0.1292, 0.0485], ["As", 0.6204, 0.8706, 0.0388], ["As", 0.8701, 0.6124, 0.0476], ["Ga", 0.013, 0.227, 0.9992], ["Ga", 0.2385, 0.0257, 0.9964], ["Ga", 0.9955, 0.7393, 0.0052], ["Ga", 0.243, 0.4493, 0.9766], ["Ga", 0.479, 0.2588, 0.0064], ["Ga", 0.7056, 0.056, 0.0085], ["Ga", 0.5359, 0.7074, 0.9835], ["Ga", 0.7313, 0.4973, 0.0023], ["O", 0.2842, 0.5604, 0.9334], ["O", 0.8876, 0.3195, 0.7779], ["Hf", 0.3292, 0.4992, 0.7471], ["Hf", 0.5916, 0.5494, 0.7974], ["O", 0.4596, 0.1928, 0.7912], ["Hf", 0.025, 0.1537, 0.7206], ["Zr", 0.8587, 0.8529, 0.5552], ["O", 0.2593, 0.5523, 0.689], ["O", 0.8804, 0.8279, 0.9799], ["Zr", 0.3717, 0.8842, 0.5576], ["Zr", 0.5531, 0.1173, 0.5451], ["Zr", 0.8437, 0.9373, 0.788], ["O", 0.8996, 0.7057, 0.6729], ["Hf", 0.1584, 0.6822, 0.5634], ["O", 0.0237, 0.0873, 0.6609], ["Zr", 0.6254, 0.638, 0.5601], ["Hf", 0.5592, 0.023, 0.8055], ["O", 0.0902, 0.8668, 0.6691], ["O", 0.3211, 0.0498, 0.9452], ["O", 0.6735, 0.3155, 0.7595], ["O", 0.9073, 0.2624, 0.6946], ["O", 0.1108, 0.634, 0.6334], ["O", 0.5031, 0.1068, 0.6982], ["O", 0.876, 0.7527, 0.8012], ["O", 0.7065, 0.0789, 0.7752], ["O", 0.5123, 0.5477, 0.5169], ["Zr", 0.9645, 0.3663, 0.9065], ["O", 0.4921, 0.0062, 0.59], ["O", 0.1196, 0.6234, 0.4905], ["O", 0.4995, 0.8784, 0.6648], ["Hf", 0.8768, 0.6709, 0.7403], ["Zr", 0.9168, 0.5913, 0.6211], ["O", 0.2427, 0.6486, 0.7689], ["O", 0.2804, 0.0355, 0.6436], ["O", 0.6552, 0.2352, 0.5733], ["O", 0.4199, 0.2386, 0.546], ["O", 0.6125, 0.1774, 0.984], ["Hf", 0.8057, 0.3976, 0.7214], ["Zr", 0.0709, 0.0898, 0.8317], ["O", 0.6996, 0.6253, 0.8464], ["O", 0.8201, 0.2491, 0.5052], ["O", 0.3933, 0.1507, 0.8826], ["O", 0.0831, 0.1696, 0.5903], ["O", 0.8106, 0.2834, 0.8783], ["O", 0.5744, 0.8039, 0.9333], ["O", 0.5834, 0.3235, 0.9102], ["Hf", 0.8823, 0.6668, 0.8586], ["O", 0.9505, 0.9218, 0.6036], ["O", 0.9304, 0.0185, 0.7343], ["O", 0.4798, 0.926, 0.8573], ["O", 0.68, 0.8909, 0.8207], ["O", 0.5429, 0.4641, 0.5929], ["Zr", 0.6716, 0.4824, 0.8997], ["O", 0.05, 0.7332, 0.7446], ["O", 0.2659, 0.8382, 0.8163], ["O", 0.612, 0.1279, 0.4801], ["O", 0.9747, 0.699, 0.5658], ["Hf", 0.4881, 0.2819, 0.8534], ["Zr", 0.3158, 0.9847, 0.8781], ["O", 0.7386, 0.7697, 0.5952], ["O", 0.3869, 0.3361, 0.7272], ["O", 0.0356, 0.7477, 0.8737], ["O", 0.9148, 0.2368, 0.9504], ["O", 0.0333, 0.9228, 0.8111], ["O", 0.1345, 0.3291, 0.6728], ["O", 0.7502, 0.0382, 0.9463], ["Zr", 0.7007, 0.3805, 0.6137], ["O", 0.9501, 0.0268, 0.5252], ["O", 0.7664, 0.5328, 0.5835], ["O", 0.6205, 0.1535, 0.8501], ["O", 0.6416, 0.4035, 0.8362], ["O", 0.646, 0.3403, 0.6754], ["Zr", 0.5429, 0.2582, 0.72], ["Zr", 0.1324, 0.9821, 0.6167], ["O", 0.8764, 0.8502, 0.485], ["O", 0.2763, 0.7679, 0.518], ["O", 0.2076, 0.3914, 0.7776], ["Hf", 0.116, 0.7439, 0.8101], ["O", 0.1306, 0.3634, 0.9367], ["O", 0.7316, 0.5576, 0.7528], ["O", 0.8873, 0.0965, 0.8247], ["O", 0.9546, 0.5006, 0.7355], ["O", 0.3321, 0.3548, 0.8814], ["O", 0.7242, 0.0022, 0.5584], ["Hf", 0.3819, 0.7736, 0.7734], ["O", 0.0367, 0.3292, 0.8507], ["O", 0.4306, 0.4567, 0.8133], ["O", 0.753, 0.9655, 0.653], ["O", 0.4535, 0.9711, 0.5077], ["O", 0.6555, 0.603, 0.9655], ["O", 0.2732, 0.5501, 0.575], ["O", 0.7084, 0.7077, 0.5112], ["Hf", 0.1941, 0.4634, 0.6357], ["O", 0.4729, 0.603, 0.7481], ["O", 0.2465, 0.0185, 0.559], ["Hf", 0.1707, 0.6998, 0.9146], ["Zr", 0.7616, 0.2276, 0.8139], ["O", 0.499, 0.703, 0.8192], ["Hf", 0.163, 0.7217, 0.6944], ["O", 0.8276, 0.4671, 0.6587], ["Hf", 0.2578, 0.2182, 0.925], ["O", 0.5087, 0.77, 0.5778], ["O", 0.2232, 0.6284, 0.8552], ["Hf", 0.0018, 0.2718, 0.6349], ["O", 0.3015, 0.8177, 0.7129], ["Hf", 0.4029, 0.4275, 0.5552], ["Hf", 0.5981, 0.783, 0.8652], ["O", 0.0899, 0.2049, 0.7788], ["Hf", 0.3562, 0.5252, 0.8727], ["O", 0.222, 0.8194, 0.5951], ["Hf", 0.28, 0.2081, 0.7715], ["O", 0.0737, 0.6564, 0.9643], ["O", 0.8664, 0.5196, 0.8953], ["O", 0.1826, 0.2358, 0.5054], ["O", 0.2586, 0.8443, 0.9131], ["O", 0.1449, 0.1517, 0.9791], ["Zr", 0.9008, 0.9084, 0.6764], ["O", 0.2527, 0.0817, 0.8175], ["O", 0.3553, 0.3185, 0.9716], ["O", 0.0291, 0.4409, 0.6084], ["O", 0.2462, 0.1029, 0.7252], ["O", 0.7815, 0.7984, 0.8901], ["O", 0.0051, 0.573, 0.8184], ["Zr", 0.6153, 0.8986, 0.6199], ["Hf", 0.2421, 0.1928, 0.5607], ["Hf", 0.3788, 0.9833, 0.6936], ["O", 0.5167, 0.5731, 0.8924], ["O", 0.8505, 0.2697, 0.6026], ["O", 0.8104, 0.8389, 0.7309], ["Hf", 0.7469, 0.864, 0.9469], ["O", 0.2829, 0.3421, 0.598], ["O", 0.4562, 0.9337, 0.7619], ["O", 0.1473, 0.1034, 0.8895], ["Zr", 0.8375, 0.147, 0.554], ["Hf", 0.035, 0.4143, 0.7923], ["O", 0.3622, 0.4019, 0.4869], ["O", 0.7571, 0.3961, 0.9549], ["Hf", 0.7292, 0.2239, 0.9329]]}, "definitions": "The barrier for holes is the channel's valence edge less the insulator's, and that for electrons is the insulator's conduction edge less the channel's. By our own rule, the glass's valence edge passes over one filled level for every 20 anions, which in oxides usually puts it 0.2 to 0.7 eV under the highest, and with nitrogen can put it further. Its conduction edge passes over up to as many empty levels that are spread over fewer than ten atoms.", "run_times": ["r²SCAN and HSE06 on the channel's crystal in our DFT code (8 atoms): 46 s on 16 vCPUs (Intel Xeon).", "melt, quench and vibrations of the glass with PET-MAD, 6 runs (99 atoms): 1,323 to 3,395 s each on 4 vCPUs (AMD EPYC, Intel Xeon).", "r²SCAN relaxation of the glass in our DFT code, 6 runs (99 atoms): 97 to 280 s each on 16 vCPUs (AMD EPYC, Intel Xeon).", "levels of the glass in our DFT code, once with HSE06 and twice with dielectric-dependent PBE0, 6 runs (99 atoms): 339 to 911 s each on 16 vCPUs (AMD EPYC, Intel Xeon).", "melt and quench of the insulator on the channel with PET-MAD, 10 runs (226 atoms): 552 to 1,544 s each on 16 vCPUs (AMD EPYC, Intel Xeon).", "r²SCAN relaxation of the stack in our DFT code, 10 runs (226 atoms): 315 to 813 s each on 16 vCPUs (AMD EPYC, Intel Xeon)."]}